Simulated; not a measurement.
{"formula": "Ga3AlO6", "space_group": "P-1", "property": "vacancy", "of": {"defect": "Al vacancy", "ends_as": "Ga on Al's site beside a vacancy of Ga", "charge": 0}, "method": {"name": "r²SCAN supercell, relaxed in a fixed cell", "program": "dft", "known_error": "In 25 pure metals the vacancy's energy was 0.3 eV from the measured one on average and up to 1.1 eV off, and five vacancies other than O's in compounds with a gap were 0.2 to 1.1 eV too low; no alloy or metallic compound was checked, and of magnetic compounds only two oxides, whose O vacancies were 0.3 and 0.9 eV too high."}, "notes": ["It is in a supercell of 100 atoms that repeats every 10.4 Å.", "In the compound the chemical potential of Al is at most its element's, and wherever it is lower, the vacancy costs less by as much.", "Only the neutral defect was calculated, though in a crystal with a gap a charged one may cost less.", "The remaining notes are on the crystal's structure and ground state.", "The gap in r²SCAN is typically 20 to 30% too narrow, by our tests."], "caution": "Some of these results are doubtful; see the notes after them.", "values": {"formation_energy_with_its_atom_put_in_its_element_eV": 12.69, "the_same_with_no_atom_moved_eV": 14.62, "element_as": "fcc Al (space group Fm-3m)", "change_of_net_moment_muB": null}, "structure": {"cell": {"a": 6.001, "b": 6.244, "c": 6.498, "alpha": 71.31, "beta": 62.51, "gamma": 76.06}, "sites": [["Ga", "2i", 0.0764, 0.3186, 0.1892], ["Ga", "2i", 0.1054, 0.1787, 0.7049], ["Ga", "2i", 0.401, 0.8149, 0.2957], ["Al", "2i", 0.4206, 0.6808, 0.8207], ["O", "2i", 0.0618, 0.6551, 0.0613], ["O", "2i", 0.1294, 0.9929, 0.248], ["O", "2i", 0.2335, 0.3286, 0.3884], ["O", "2i", 0.2851, 0.6709, 0.6145], ["O", "2i", 0.3706, 0.998, 0.7633], ["O", "2i", 0.4497, 0.352, 0.9365]], "relaxed_in": "r²SCAN", "starting_structure": "an ordered model of a disordered alloy, made by putting other elements into a structure from the Materials Project or the Crystallography Open Database and relaxing it with the learned potential PET-OMat"}, "ground_state": {"method": "r²SCAN", "program": "dft", "energy_above_hull_meV_per_atom": 3, "magnetic_order": "none"}, "notes_on_the_results": {"notes": ["Relaxing moves the nearest atoms: 6 O by 0.06 Å outwards on average. One Ga atom moves into the empty site and leaves its own, so the defect is an antisite beside a vacancy of Ga. The distances that shorten by 0.4 Å or more, to under 3.6 Å, are 1 Ga–O from 3.24 to 1.93 Å, 1 Ga–O from 4.37 to 1.94 Å, 1 Ga–O from 5.09 to 1.98 Å, 1 Ga–O from 3.33 to 2.05 Å, 1 Ga–O from 4.48 to 2.07 Å, 2 Ga–Ga from 5.32 to 3.03 Å and 7 more, which may include new bonds.", "It has a moment of 3.00 μB. A state with another net moment lies within 0.01 eV of this one, so its moment is unsure. The crystal's gap in r²SCAN is 3.48 eV, and the vacancy leaves 3.0 empty states in it, about 1.1 eV above the valence band (from 0.9 to 1.4 eV in this cell). Its filled levels lie up to about 0.3 eV above the valence band.", "Many real oxides, nitrides and halides trap a hole on one or two anions beside a cation's vacancy, and a functional without exact exchange tends to spread it. So such a vacancy's empty levels may lie much deeper in the gap, and nothing here shows that it is a shallow acceptor.", "A learned potential (PET-OMat) gave DFT its first guess. It also pushed the atoms around this vacancy to look for other minima, and the lowest that it reached in that way led DFT to a higher form. Four further starting structures for DFT had a new bond between two of the vacancy's anions. Those gave no clearly lower form. The potential also relaxed nearby atoms of other elements into the empty site. Only its lowest result was a further starting structure for DFT, with one Ga moved in from 3.3 Å away. That led to the lowest form. No run began with a new bond between the anions around the site that the Ga left, which might lower the form with the moved Ga. A form with the site still empty could persist behind a barrier, which wasn't calculated. Such a search can miss a still lower form. Also relaxed: the same site from its first guess, 0.70 eV higher (its largest move is O's 0.48 Å); the same site from a pushed guess, 0.90 eV higher (its largest move is O's 1.24 Å, its shortest new contact is O–O at 1.41 Å and its highest filled level lies about 0.5 eV above the valence band); the same site from a starting structure with bonded anions, 1.94 eV higher (its largest move is O's 1.72 Å, its shortest new contact is O–O at 1.39 Å and its highest filled level lies about 0.7 eV above the valence band); the same site from a starting structure with bonded anions, 2.24 eV higher. Part of that comparison is only on the relaxation's coarser k-points."]}, "run_times": {"this_property": ["The learned potential PET-OMat, relaxations of a supercell with a vacancy (99 atoms, 1 defect position): 65 s on 16 vCPUs (Intel Xeon).", "r²SCAN relaxation in a fixed cell, 17 runs (8 k-points): from 46 s (99 atoms, 5 steps) to 4.8 min (99 atoms, spin-polarised, 9 steps) on 16 vCPUs, summing to 36 min.", "r²SCAN single point, 23 runs: from 6 s (20 atoms, 90 k-points) to 8.9 min (99 atoms, 18 k-points, spin-polarised) on 16 vCPUs, summing to 36 min.", "r²SCAN single point, 7 runs: from 14 s (20 atoms, 40 k-points) to 9.1 min (99 atoms, 8 k-points, spin-polarised) on 4 vCPUs, summing to 35 min.", "Together these used 22 vCPU-hours.", "Its runs, timed or not, include those on the perfect crystal, but not any shared ones behind its element's energy.", "Besides those, the learned potential PET-OMat, relaxations with an atom of another element moved into the empty site: 26 min on 16 vCPUs (AMD EPYC), for 64 vacancies at once."]}}